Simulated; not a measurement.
{"material": "amorphous Y₀.₆B₀.₄O₀.₉₁N₀.₃₉ on GaN", "family": "amorphous insulators on GaN and silicon carbide", "design": {"channel": "GaN", "host": "Y", "guest": "B", "share": 0.4, "nitrogen": 0.3}, "what": "one periodic stack of amorphous Y₀.₆B₀.₄O₀.₉₁N₀.₃₉ and GaN(0001), with two interfaces", "formula": "Ga120Y30B20H18N142O51", "method": "Quenched from the melt with the learned potential PET-MAD, and partly relaxed in r²SCAN with the channel's inner planes held. The barriers use this stack's line-up, HSE06 edges for the channel, and dielectric-dependent PBE0 edges for the vibrating glass. The channel is two mirrored halves, whose backs are capped with hydrogen and face each other across a gap.", "check_against_measurements": {"summary": "Barriers for holes were compared with 18 photoemission values from three groups, mostly of simple oxides on GaN. A change of insulator within one group's values was 0.63 eV off, against 1.03 eV for predicting no change, but among the metal oxides alone it was hardly better than predicting no change. Barriers for electrons failed the same check (1.6 eV off, no better than no change), and oxynitrides, the interface's own dipole and the other properties are unchecked.", "properties": {"barrier for holes": {"bar": "missed, with an error in a change of 0.63 eV, where 0.5 was allowed and predicting no change gives 1.03", "least_change_taken_as_resolved": "0.65 eV"}}, "failed": {"barrier for electrons": "an error in a change of 1.63 eV, against a bar of 0.50 and 1.60 for predicting no change"}}, "known_limit": "Against 12 measured cases on GaN and SiC, ten of this method's conduction edges were within about 0.8 eV, as often high as low. MgO's was about 3 eV too low, and that of an oxide of Al and Ti 1.5 eV too high. So a change in the barrier for electrons between insulators was no better than predicting none.", "caveats": ["By our own rule, a cell is partly crystallised if its cations' strongest Bragg peak is over half a perfect crystal's. Glassy ones have 0.15 to 0.4 of it, and some lie between.", "The hybrid's gaps of these glasses can miss those of real films by about 2 eV either way. Silica's is 9.9 eV against a measured 8.9 (Afanas'ev and Stesmans, 2000), and MgO's barriers on GaN are 2.3 eV for holes and 0.1 for electrons, against a measured 1.2 and 2.8 (Supardan and colleagues, 2019)."], "quench_ps": 13.8, "partly_crystallised": false, "strongest_bragg_peak_of_the_cations": 0.253, "barriers_ev": {"electrons": 2.126, "holes": -0.415}, "r2scan_gap_at_one_k_point_ev": 1.466, "largest_force_left_ev_angstrom": 0.117, "structure_from_learned_potential": {"lattice_angstrom": [[9.567, 5.524, 0.0], [-9.567, 5.524, 0.0], [0.0, 0.0, 46.334]], "sites_fractional": [["Ga", 0.0004, 0.5057, 0.6042], ["Ga", 0.1728, 0.8486, 0.6042], ["Ga", 0.0001, 0.0018, 0.598], ["Ga", 0.1608, 0.3312, 0.6054], ["Ga", 0.3325, 0.6685, 0.605], ["Ga", 0.3444, 0.1735, 0.603], ["Ga", 0.4962, 0.495, 0.6063], ["Ga", 0.6647, 0.8254, 0.608], ["Ga", 0.5048, 0.0023, 0.6078], ["Ga", 0.6701, 0.336, 0.6067], ["Ga", 0.8403, 0.6669, 0.6085], ["Ga", 0.8334, 0.1698, 0.6013], ["N", 0.167, 0.6757, 0.5921], ["N", 0.3426, 0.0054, 0.5906], ["N", 0.1691, 0.1687, 0.5911], ["N", 0.3289, 0.4975, 0.5922], ["N", 0.5036, 0.8349, 0.5926], ["N", 0.5072, 0.3379, 0.5905], ["N", 0.6691, 0.6624, 0.5934], ["N", 0.8307, 0.9977, 0.5917], ["N", 0.6656, 0.1675, 0.5917], ["N", 0.8332, 0.5014, 0.5913], ["N", 0.0006, 0.8352, 0.5912], ["N", 0.0012, 0.339, 0.5907], ["Ga", 0.1669, 0.6678, 0.5495], ["Ga", 0.3354, 0.0005, 0.549], ["Ga", 0.1686, 0.1686, 0.5484], ["Ga", 0.3334, 0.4999, 0.5498], ["Ga", 0.5009, 0.8343, 0.5502], ["Ga", 0.5021, 0.3349, 0.549], ["Ga", 0.6673, 0.6658, 0.5507], ["Ga", 0.8307, 0.9985, 0.5485], ["Ga", 0.6646, 0.1668, 0.5495], ["Ga", 0.8324, 0.4999, 0.5496], ["Ga", 0.9994, 0.831, 0.5486], ["Ga", 0.001, 0.3351, 0.5487], ["N", 0.0, 0.5, 0.5357], ["N", 0.1667, 0.8333, 0.5357], ["N", 0.0, 0.0, 0.5357], ["N", 0.1667, 0.3333, 0.5357], ["N", 0.3333, 0.6667, 0.5357], ["N", 0.3333, 0.1667, 0.5357], ["N", 0.5, 0.5, 0.5357], ["N", 0.6667, 0.8333, 0.5357], ["N", 0.5, 0.0, 0.5357], ["N", 0.6667, 0.3333, 0.5357], ["N", 0.8333, 0.6667, 0.5357], ["N", 0.8333, 0.1667, 0.5357], ["Ga", 0.0, 0.5, 0.4934], ["Ga", 0.1667, 0.8333, 0.4934], ["Ga", 0.0, 0.0, 0.4934], ["Ga", 0.1667, 0.3333, 0.4934], ["Ga", 0.3333, 0.6667, 0.4934], ["Ga", 0.3333, 0.1667, 0.4934], ["Ga", 0.5, 0.5, 0.4934], ["Ga", 0.6667, 0.8333, 0.4934], ["Ga", 0.5, 0.0, 0.4934], ["Ga", 0.6667, 0.3333, 0.4934], ["Ga", 0.8333, 0.6667, 0.4934], ["Ga", 0.8333, 0.1667, 0.4934], ["N", 0.1667, 0.6667, 0.4796], ["N", 0.3333, 1.0, 0.4796], ["N", 0.1667, 0.1667, 0.4796], ["N", 0.3333, 0.5, 0.4796], ["N", 0.5, 0.8333, 0.4796], ["N", 0.5, 0.3333, 0.4796], ["N", 0.6667, 0.6667, 0.4796], ["N", 0.8333, 1.0, 0.4796], ["N", 0.6667, 0.1667, 0.4796], ["N", 0.8333, 0.5, 0.4796], ["N", 0.0, 0.8333, 0.4796], ["N", 1.0, 0.3333, 0.4796], ["Ga", 0.1667, 0.6667, 0.4374], ["Ga", 0.3333, 1.0, 0.4374], ["Ga", 0.1667, 0.1667, 0.4374], ["Ga", 0.3333, 0.5, 0.4374], ["Ga", 0.5, 0.8333, 0.4374], ["Ga", 0.5, 0.3333, 0.4374], ["Ga", 0.6667, 0.6667, 0.4374], ["Ga", 0.8333, 1.0, 0.4374], ["Ga", 0.6667, 0.1667, 0.4374], ["Ga", 0.8333, 0.5, 0.4374], ["Ga", 0.0, 0.8333, 0.4374], ["Ga", 1.0, 0.3333, 0.4374], ["N", 0.0, 0.5, 0.4236], ["N", 0.1667, 0.8333, 0.4236], ["N", 0.0, 0.0, 0.4236], ["N", 0.1667, 0.3333, 0.4236], ["N", 0.3333, 0.6667, 0.4236], ["N", 0.3333, 0.1667, 0.4236], ["N", 0.5, 0.5, 0.4236], ["N", 0.6667, 0.8333, 0.4236], ["N", 0.5, 0.0, 0.4236], ["N", 0.6667, 0.3333, 0.4236], ["N", 0.8333, 0.6667, 0.4236], ["N", 0.8333, 0.1667, 0.4236], ["Ga", 0.0, 0.5, 0.3813], ["Ga", 0.1667, 0.8333, 0.3813], ["Ga", 0.0, 0.0, 0.3813], ["Ga", 0.1667, 0.3333, 0.3813], ["Ga", 0.3333, 0.6667, 0.3813], ["Ga", 0.3333, 0.1667, 0.3813], ["Ga", 0.5, 0.5, 0.3813], ["Ga", 0.6667, 0.8333, 0.3813], ["Ga", 0.5, 0.0, 0.3813], ["Ga", 0.6667, 0.3333, 0.3813], ["Ga", 0.8333, 0.6667, 0.3813], ["Ga", 0.8333, 0.1667, 0.3813], ["N", 0.1667, 0.6667, 0.3675], ["N", 0.3333, 1.0, 0.3675], ["N", 0.1667, 0.1667, 0.3675], ["N", 0.3333, 0.5, 0.3675], ["N", 0.5, 0.8333, 0.3675], ["N", 0.5, 0.3333, 0.3675], ["N", 0.6667, 0.6667, 0.3675], ["N", 0.8333, 1.0, 0.3675], ["N", 0.6667, 0.1667, 0.3675], ["N", 0.8333, 0.5, 0.3675], ["N", 0.0, 0.8333, 0.3675], ["N", 1.0, 0.3333, 0.3675], ["H", 0.3333, 1.0, 0.3455], ["H", 0.1667, 0.1667, 0.3455], ["H", 0.3333, 0.5, 0.3455], ["H", 0.5, 0.8333, 0.3455], ["H", 0.6667, 0.6667, 0.3455], ["H", 0.6667, 0.1667, 0.3455], ["H", 0.8333, 0.5, 0.3455], ["H", 0.0, 0.8333, 0.3455], ["H", 1.0, 0.3333, 0.3455], ["Ga", 0.9992, 0.4884, 0.9947], ["Ga", 0.1708, 0.8285, 0.9998], ["Ga", 0.0039, 0.9993, 0.0092], ["Ga", 0.1611, 0.3311, 0.0012], ["Ga", 0.3299, 0.6593, 0.9999], ["Ga", 0.3422, 0.1694, 0.9997], ["Ga", 0.5017, 0.4996, 0.9969], ["Ga", 0.663, 0.8485, 0.9995], ["Ga", 0.515, 0.9967, 0.0002], ["Ga", 0.6676, 0.3337, 0.9979], ["Ga", 0.8355, 0.6774, 0.9993], ["Ga", 0.8148, 0.1489, 0.9993], ["N", 0.1617, 0.6572, 0.013], ["N", 0.3413, 0.9998, 0.0115], ["N", 0.1723, 0.1669, 0.0133], ["N", 0.3328, 0.4939, 0.0133], ["N", 0.4911, 0.8243, 0.0158], ["N", 0.5039, 0.3368, 0.0144], ["N", 0.6639, 0.6742, 0.0118], ["N", 0.8372, 0.9982, 0.0152], ["N", 0.6664, 0.1723, 0.0152], ["N", 0.8367, 0.5046, 0.0104], ["N", 0.0063, 0.8339, 0.0151], ["N", 0.9878, 0.3201, 0.0131], ["Ga", 0.1656, 0.6641, 0.0552], ["Ga", 0.3351, 0.0001, 0.0551], ["Ga", 0.1701, 0.1694, 0.057], ["Ga", 0.3349, 0.5002, 0.0555], ["Ga", 0.4983, 0.8318, 0.0569], ["Ga", 0.5018, 0.3349, 0.0558], ["Ga", 0.6653, 0.6672, 0.0549], ["Ga", 0.8317, 0.0, 0.0576], ["Ga", 0.6666, 0.1684, 0.0565], ["Ga", 0.8343, 0.4998, 0.0542], ["Ga", 0.0005, 0.8307, 0.0574], ["Ga", 0.9975, 0.3323, 0.0553], ["N", 0.0, 0.5, 0.0699], ["N", 0.1667, 0.8333, 0.0699], ["N", 0.0, 0.0, 0.0699], ["N", 0.1667, 0.3333, 0.0699], ["N", 0.3333, 0.6667, 0.0699], ["N", 0.3333, 0.1667, 0.0699], ["N", 0.5, 0.5, 0.0699], ["N", 0.6667, 0.8333, 0.0699], ["N", 0.5, 0.0, 0.0699], ["N", 0.6667, 0.3333, 0.0699], ["N", 0.8333, 0.6667, 0.0699], ["N", 0.8333, 0.1667, 0.0699], ["Ga", 0.0, 0.5, 0.1121], ["Ga", 0.1667, 0.8333, 0.1121], ["Ga", 0.0, 0.0, 0.1121], ["Ga", 0.1667, 0.3333, 0.1121], ["Ga", 0.3333, 0.6667, 0.1121], ["Ga", 0.3333, 0.1667, 0.1121], ["Ga", 0.5, 0.5, 0.1121], ["Ga", 0.6667, 0.8333, 0.1121], ["Ga", 0.5, 0.0, 0.1121], ["Ga", 0.6667, 0.3333, 0.1121], ["Ga", 0.8333, 0.6667, 0.1121], ["Ga", 0.8333, 0.1667, 0.1121], ["N", 0.1667, 0.6667, 0.1259], ["N", 0.3333, 1.0, 0.1259], ["N", 0.1667, 0.1667, 0.1259], ["N", 0.3333, 0.5, 0.1259], ["N", 0.5, 0.8333, 0.1259], ["N", 0.5, 0.3333, 0.1259], ["N", 0.6667, 0.6667, 0.1259], ["N", 0.8333, 1.0, 0.1259], ["N", 0.6667, 0.1667, 0.1259], ["N", 0.8333, 0.5, 0.1259], ["N", 0.0, 0.8333, 0.1259], ["N", 1.0, 0.3333, 0.1259], ["Ga", 0.1667, 0.6667, 0.1682], ["Ga", 0.3333, 1.0, 0.1682], ["Ga", 0.1667, 0.1667, 0.1682], ["Ga", 0.3333, 0.5, 0.1682], ["Ga", 0.5, 0.8333, 0.1682], ["Ga", 0.5, 0.3333, 0.1682], ["Ga", 0.6667, 0.6667, 0.1682], ["Ga", 0.8333, 1.0, 0.1682], ["Ga", 0.6667, 0.1667, 0.1682], ["Ga", 0.8333, 0.5, 0.1682], ["Ga", 0.0, 0.8333, 0.1682], ["Ga", 1.0, 0.3333, 0.1682], ["N", 0.0, 0.5, 0.182], ["N", 0.1667, 0.8333, 0.182], ["N", 0.0, 0.0, 0.182], ["N", 0.1667, 0.3333, 0.182], ["N", 0.3333, 0.6667, 0.182], ["N", 0.3333, 0.1667, 0.182], ["N", 0.5, 0.5, 0.182], ["N", 0.6667, 0.8333, 0.182], ["N", 0.5, 0.0, 0.182], ["N", 0.6667, 0.3333, 0.182], ["N", 0.8333, 0.6667, 0.182], ["N", 0.8333, 0.1667, 0.182], ["Ga", 0.0, 0.5, 0.2242], ["Ga", 0.1667, 0.8333, 0.2242], ["Ga", 0.0, 0.0, 0.2242], ["Ga", 0.1667, 0.3333, 0.2242], ["Ga", 0.3333, 0.6667, 0.2242], ["Ga", 0.3333, 0.1667, 0.2242], ["Ga", 0.5, 0.5, 0.2242], ["Ga", 0.6667, 0.8333, 0.2242], ["Ga", 0.5, 0.0, 0.2242], ["Ga", 0.6667, 0.3333, 0.2242], ["Ga", 0.8333, 0.6667, 0.2242], ["Ga", 0.8333, 0.1667, 0.2242], ["N", 0.1667, 0.6667, 0.238], ["N", 0.3333, 1.0, 0.238], ["N", 0.1667, 0.1667, 0.238], ["N", 0.3333, 0.5, 0.238], ["N", 0.5, 0.8333, 0.238], ["N", 0.5, 0.3333, 0.238], ["N", 0.6667, 0.6667, 0.238], ["N", 0.8333, 1.0, 0.238], ["N", 0.6667, 0.1667, 0.238], ["N", 0.8333, 0.5, 0.238], ["N", 0.0, 0.8333, 0.238], ["N", 1.0, 0.3333, 0.238], ["H", 0.3333, 1.0, 0.26], ["H", 0.1667, 0.1667, 0.26], ["H", 0.3333, 0.5, 0.26], ["H", 0.5, 0.8333, 0.26], ["H", 0.6667, 0.6667, 0.26], ["H", 0.6667, 0.1667, 0.26], ["H", 0.8333, 0.5, 0.26], ["H", 0.0, 0.8333, 0.26], ["H", 1.0, 0.3333, 0.26], ["B", 0.5103, 0.3334, 0.9569], ["B", 0.1909, 0.304, 0.7615], ["O", 0.2881, 0.1116, 0.8225], ["O", 0.3713, 0.3078, 0.6886], ["O", 0.9537, 0.6704, 0.9123], ["N", 0.3103, 0.3354, 0.7749], ["N", 0.4418, 0.331, 0.8825], ["N", 0.7815, 0.8606, 0.7111], ["Y", 0.5103, 0.719, 0.9311], ["N", 0.6906, 0.032, 0.7577], ["Y", 0.7011, 0.2371, 0.7456], ["Y", 0.1729, 0.6695, 0.9316], ["N", 0.7366, 0.0737, 0.8958], ["O", 0.7273, 0.2495, 0.7982], ["O", 0.0754, 0.0689, 0.8552], ["O", 0.1019, 0.2816, 0.6445], ["O", 0.989, 0.5335, 0.7783], ["O", 0.3419, 0.658, 0.9604], ["O", 0.6746, 0.3333, 0.6467], ["Y", 0.0558, 0.7188, 0.8686], ["O", 0.9404, 0.182, 0.6843], ["B", 0.9702, 0.2094, 0.6555], ["O", 0.3725, 0.217, 0.9597], ["O", 0.1537, 0.1183, 0.9131], ["O", 0.5384, 0.5854, 0.7086], ["O", 0.2028, 0.9267, 0.6428], ["Y", 0.3207, 0.8331, 0.6709], ["O", 0.8768, 0.8893, 0.9024], ["O", 0.3772, 0.5461, 0.9051], ["Y", 0.3836, 0.5802, 0.7982], ["B", 0.0662, 0.371, 0.9442], ["O", 0.9883, 0.5164, 0.6444], ["O", 0.1932, 0.4598, 0.7006], ["N", 0.8492, 0.6646, 0.7178], ["O", 0.69, 0.6507, 0.9008], ["O", 0.9981, 0.2611, 0.849], ["B", 0.2153, 0.0553, 0.6515], ["N", 0.5703, 0.8975, 0.8066], ["Y", 0.8455, 0.3507, 0.677], ["Y", 0.7549, 0.5464, 0.9347], ["N", 0.5953, 0.3681, 0.8356], ["O", 0.6826, 0.1573, 0.6976], ["O", 0.0854, 0.6988, 0.6786], ["O", 0.1577, 0.8237, 0.9608], ["Y", 0.146, 0.2313, 0.7015], ["N", 0.7312, 0.8502, 0.7774], ["N", 0.8904, 0.6785, 0.6485], ["B", 0.8106, 0.7623, 0.8886], ["N", 0.341, 0.1856, 0.6439], ["O", 0.4511, 0.0801, 0.9008], ["N", 0.4657, 0.4594, 0.6466], ["Y", 0.9287, 0.8907, 0.8249], ["N", 0.6322, 0.3138, 0.9559], ["Y", 0.6895, 0.9695, 0.6771], ["Y", 0.4951, 0.1977, 0.7984], ["O", 0.0701, 0.3298, 0.9156], ["Y", 0.1719, 0.2334, 0.8211], ["B", 0.4188, 0.8594, 0.8143], ["B", 0.9891, 0.6363, 0.6567], ["O", 0.5754, 0.8097, 0.8849], ["O", 0.975, 0.09, 0.7988], ["B", 0.6575, 0.9416, 0.8884], ["O", 0.6717, 0.8096, 0.6471], ["O", 0.0008, 0.5403, 0.8296], ["O", 0.6528, 0.394, 0.7681], ["B", 0.8107, 0.5154, 0.7162], ["Y", 0.5104, 0.4128, 0.7398], ["N", 0.0136, 0.4587, 0.9543], ["Y", 0.0435, 0.8829, 0.9314], ["Y", 0.5157, 0.1891, 0.6796], ["N", 0.5196, 0.4722, 0.9554], ["O", 0.4133, 0.8717, 0.9226], ["Y", 0.1244, 0.5077, 0.742], ["O", 0.1424, 0.3233, 0.9615], ["N", 0.6586, 0.9957, 0.9709], ["Y", 0.2978, 0.3399, 0.9272], ["B", 0.3571, 0.9403, 0.9068], ["O", 0.4798, 0.8046, 0.6949], ["Y", 0.5505, 0.7582, 0.7366], ["B", 0.2608, 0.9692, 0.8205], ["Y", 0.2712, 0.094, 0.8775], ["O", 0.1286, 0.8673, 0.8286], ["O", 0.5095, 0.0059, 0.6484], ["B", 0.3693, 0.0585, 0.7268], ["O", 0.5762, 0.6963, 0.8289], ["N", 0.213, 0.8849, 0.8986], ["B", 0.0485, 0.5199, 0.8027], ["O", 0.8022, 0.6902, 0.7957], ["O", 0.5779, 0.6047, 0.77], ["Y", 0.9714, 0.1256, 0.8902], ["N", 0.382, 0.9657, 0.8117], ["O", 0.7575, 0.9318, 0.8391], ["N", 0.4594, 0.1599, 0.744], ["N", 0.3052, 0.9816, 0.7035], ["Y", 0.6808, 0.5808, 0.672], ["O", 0.8446, 0.1712, 0.6413], ["O", 0.8493, 0.73, 0.9611], ["Y", 0.6134, 0.1069, 0.9318], ["B", 0.5232, 0.3397, 0.86], ["Y", 0.0572, 0.8782, 0.6963], ["B", 0.7025, 0.7106, 0.7823], ["Y", 0.3803, 0.5728, 0.6771], ["O", 0.075, 0.0371, 0.726], ["B", 0.7996, 0.754, 0.7178], ["O", 0.8585, 0.7426, 0.8621], ["O", 0.3186, 0.4464, 0.8393], ["Y", 0.5069, 0.565, 0.8685], ["Y", 0.7889, 0.4863, 0.805], ["Y", 0.9086, 0.0336, 0.752], ["Y", 0.8194, 0.143, 0.8198], ["B", 0.6331, 0.8364, 0.8261], ["O", 0.34, 0.6431, 0.7549], ["O", 0.1384, 0.4679, 0.8019], ["N", 0.6812, 0.4156, 0.7029], ["O", 0.9043, 0.4644, 0.7213], ["B", 0.6587, 0.933, 0.7799], ["O", 0.3353, 0.7254, 0.8237], ["O", 0.1073, 0.0512, 0.6661], ["N", 0.0752, 0.2805, 0.7473], ["B", 0.388, 0.3217, 0.6583], ["O", 0.3175, 0.6692, 0.6439], ["O", 0.1456, 0.6068, 0.8867], ["Y", 0.1509, 0.4843, 0.8541]]}, "structure_after_r2scan": {"lattice_angstrom": [[9.567, 5.524, 0.0], [-9.567, 5.524, 0.0], [0.0, 0.0, 46.334]], "sites_fractional": [["Ga", 0.9986, 0.5054, 0.605], ["Ga", 0.1714, 0.8485, 0.6046], ["Ga", 0.9991, 0.0011, 0.5992], ["Ga", 0.1575, 0.3294, 0.6063], ["Ga", 0.3304, 0.6671, 0.6059], ["Ga", 0.3431, 0.1734, 0.6041], ["Ga", 0.4944, 0.4944, 0.6075], ["Ga", 0.6634, 0.8255, 0.6086], ["Ga", 0.5031, 0.0011, 0.6083], ["Ga", 0.6683, 0.3336, 0.6071], ["Ga", 0.8372, 0.6652, 0.6094], ["Ga", 0.8312, 0.1697, 0.602], ["N", 0.1656, 0.6754, 0.5924], ["N", 0.3413, 0.0059, 0.591], ["N", 0.1676, 0.1683, 0.5915], ["N", 0.3266, 0.4962, 0.5927], ["N", 0.5017, 0.8335, 0.5929], ["N", 0.5056, 0.3375, 0.591], ["N", 0.6671, 0.6622, 0.5938], ["N", 0.83, 0.9979, 0.5921], ["N", 0.6635, 0.1656, 0.5914], ["N", 0.8314, 0.5005, 0.5917], ["N", 0.9985, 0.8341, 0.5916], ["N", 0.9994, 0.3389, 0.591], ["Ga", 0.1667, 0.6678, 0.5499], ["Ga", 0.3356, 0.0009, 0.5494], ["Ga", 0.1683, 0.1685, 0.5489], ["Ga", 0.333, 0.4997, 0.5503], ["Ga", 0.5007, 0.8341, 0.5506], ["Ga", 0.502, 0.335, 0.5496], ["Ga", 0.6669, 0.6655, 0.5511], ["Ga", 0.8308, 0.9985, 0.549], ["Ga", 0.6643, 0.1665, 0.5497], ["Ga", 0.8321, 0.4998, 0.5501], ["Ga", 0.9991, 0.831, 0.549], ["Ga", 0.0008, 0.3352, 0.5491], ["N", 0.0, 0.5, 0.5357], ["N", 0.1667, 0.8333, 0.5357], ["N", 0.0, 0.0, 0.5357], ["N", 0.1667, 0.3333, 0.5357], ["N", 0.3333, 0.6667, 0.5357], ["N", 0.3333, 0.1667, 0.5357], ["N", 0.5, 0.5, 0.5357], ["N", 0.6667, 0.8333, 0.5357], ["N", 0.5, 0.0, 0.5357], ["N", 0.6667, 0.3333, 0.5357], ["N", 0.8333, 0.6667, 0.5357], ["N", 0.8333, 0.1667, 0.5357], ["Ga", 0.0, 0.5, 0.4934], ["Ga", 0.1667, 0.8333, 0.4934], ["Ga", 0.0, 0.0, 0.4934], ["Ga", 0.1667, 0.3333, 0.4934], ["Ga", 0.3333, 0.6667, 0.4934], ["Ga", 0.3333, 0.1667, 0.4934], ["Ga", 0.5, 0.5, 0.4934], ["Ga", 0.6667, 0.8333, 0.4934], ["Ga", 0.5, 0.0, 0.4934], ["Ga", 0.6667, 0.3333, 0.4934], ["Ga", 0.8333, 0.6667, 0.4934], ["Ga", 0.8333, 0.1667, 0.4934], ["N", 0.1667, 0.6667, 0.4796], ["N", 0.3333, 1.0, 0.4796], ["N", 0.1667, 0.1667, 0.4796], ["N", 0.3333, 0.5, 0.4796], ["N", 0.5, 0.8333, 0.4796], ["N", 0.5, 0.3333, 0.4796], ["N", 0.6667, 0.6667, 0.4796], ["N", 0.8333, 1.0, 0.4796], ["N", 0.6667, 0.1667, 0.4796], ["N", 0.8333, 0.5, 0.4796], ["N", 0.0, 0.8333, 0.4796], ["N", 1.0, 0.3333, 0.4796], ["Ga", 0.1667, 0.6667, 0.4374], ["Ga", 0.3333, 1.0, 0.4374], ["Ga", 0.1667, 0.1667, 0.4374], ["Ga", 0.3333, 0.5, 0.4374], ["Ga", 0.5, 0.8333, 0.4374], ["Ga", 0.5, 0.3333, 0.4374], ["Ga", 0.6667, 0.6667, 0.4374], ["Ga", 0.8333, 1.0, 0.4374], ["Ga", 0.6667, 0.1667, 0.4374], ["Ga", 0.8333, 0.5, 0.4374], ["Ga", 0.0, 0.8333, 0.4374], ["Ga", 1.0, 0.3333, 0.4374], ["N", 0.0, 0.5, 0.4236], ["N", 0.1667, 0.8333, 0.4236], ["N", 0.0, 0.0, 0.4236], ["N", 0.1667, 0.3333, 0.4236], ["N", 0.3333, 0.6667, 0.4236], ["N", 0.3333, 0.1667, 0.4236], ["N", 0.5, 0.5, 0.4236], ["N", 0.6667, 0.8333, 0.4236], ["N", 0.5, 0.0, 0.4236], ["N", 0.6667, 0.3333, 0.4236], ["N", 0.8333, 0.6667, 0.4236], ["N", 0.8333, 0.1667, 0.4236], ["Ga", 0.0, 0.5, 0.3813], ["Ga", 0.1667, 0.8333, 0.3813], ["Ga", 0.0, 0.0, 0.3813], ["Ga", 0.1667, 0.3333, 0.3813], ["Ga", 0.3333, 0.6667, 0.3813], ["Ga", 0.3333, 0.1667, 0.3813], ["Ga", 0.5, 0.5, 0.3813], ["Ga", 0.6667, 0.8333, 0.3813], ["Ga", 0.5, 0.0, 0.3813], ["Ga", 0.6667, 0.3333, 0.3813], ["Ga", 0.8333, 0.6667, 0.3813], ["Ga", 0.8333, 0.1667, 0.3813], ["N", 0.1667, 0.6667, 0.3675], ["N", 0.3333, 1.0, 0.3675], ["N", 0.1667, 0.1667, 0.3675], ["N", 0.3333, 0.5, 0.3675], ["N", 0.5, 0.8333, 0.3675], ["N", 0.5, 0.3333, 0.3675], ["N", 0.6667, 0.6667, 0.3675], ["N", 0.8333, 1.0, 0.3675], ["N", 0.6667, 0.1667, 0.3675], ["N", 0.8333, 0.5, 0.3675], ["N", 0.0, 0.8333, 0.3675], ["N", 1.0, 0.3333, 0.3675], ["H", 0.3333, 1.0, 0.3455], ["H", 0.1667, 0.1667, 0.3455], ["H", 0.3333, 0.5, 0.3455], ["H", 0.5, 0.8333, 0.3455], ["H", 0.6667, 0.6667, 0.3455], ["H", 0.6667, 0.1667, 0.3455], ["H", 0.8333, 0.5, 0.3455], ["H", 0.0, 0.8333, 0.3455], ["H", 1.0, 0.3333, 0.3455], ["Ga", 0.0009, 0.4896, 0.9941], ["Ga", 0.1696, 0.8279, 0.9996], ["Ga", 0.0032, 0.9989, 0.009], ["Ga", 0.1595, 0.3307, 0.9999], ["Ga", 0.3331, 0.6617, 0.9996], ["Ga", 0.3414, 0.1685, 0.0], ["Ga", 0.5007, 0.4978, 0.9975], ["Ga", 0.6636, 0.852, 0.9993], ["Ga", 0.516, 0.9979, 0.0002], ["Ga", 0.667, 0.3322, 0.9984], ["Ga", 0.8338, 0.6752, 0.9988], ["Ga", 0.814, 0.1496, 0.999], ["N", 0.1635, 0.6579, 0.0128], ["N", 0.3405, 0.9991, 0.0116], ["N", 0.1717, 0.1673, 0.0131], ["N", 0.3312, 0.4929, 0.013], ["N", 0.4923, 0.8259, 0.0161], ["N", 0.5032, 0.336, 0.0147], ["N", 0.6633, 0.6745, 0.0115], ["N", 0.8378, 0.9992, 0.0155], ["N", 0.6667, 0.173, 0.0158], ["N", 0.8371, 0.5041, 0.0105], ["N", 0.0045, 0.8327, 0.0149], ["N", 0.9884, 0.321, 0.0128], ["Ga", 0.1658, 0.664, 0.0549], ["Ga", 0.3352, 0.9998, 0.055], ["Ga", 0.17, 0.1698, 0.0566], ["Ga", 0.3342, 0.4998, 0.0552], ["Ga", 0.4983, 0.8319, 0.0569], ["Ga", 0.5018, 0.3348, 0.0559], ["Ga", 0.6653, 0.6677, 0.0546], ["Ga", 0.8317, 0.0002, 0.0575], ["Ga", 0.6666, 0.1684, 0.0567], ["Ga", 0.8346, 0.4998, 0.0539], ["Ga", 0.0003, 0.8305, 0.057], ["Ga", 0.9974, 0.3322, 0.0549], ["N", 0.0, 0.5, 0.0699], ["N", 0.1667, 0.8333, 0.0699], ["N", 0.0, 0.0, 0.0699], ["N", 0.1667, 0.3333, 0.0699], ["N", 0.3333, 0.6667, 0.0699], ["N", 0.3333, 0.1667, 0.0699], ["N", 0.5, 0.5, 0.0699], ["N", 0.6667, 0.8333, 0.0699], ["N", 0.5, 0.0, 0.0699], ["N", 0.6667, 0.3333, 0.0699], ["N", 0.8333, 0.6667, 0.0699], ["N", 0.8333, 0.1667, 0.0699], ["Ga", 0.0, 0.5, 0.1121], ["Ga", 0.1667, 0.8333, 0.1121], ["Ga", 0.0, 0.0, 0.1121], ["Ga", 0.1667, 0.3333, 0.1121], ["Ga", 0.3333, 0.6667, 0.1121], ["Ga", 0.3333, 0.1667, 0.1121], ["Ga", 0.5, 0.5, 0.1121], ["Ga", 0.6667, 0.8333, 0.1121], ["Ga", 0.5, 0.0, 0.1121], ["Ga", 0.6667, 0.3333, 0.1121], ["Ga", 0.8333, 0.6667, 0.1121], ["Ga", 0.8333, 0.1667, 0.1121], ["N", 0.1667, 0.6667, 0.1259], ["N", 0.3333, 1.0, 0.1259], ["N", 0.1667, 0.1667, 0.1259], ["N", 0.3333, 0.5, 0.1259], ["N", 0.5, 0.8333, 0.1259], ["N", 0.5, 0.3333, 0.1259], ["N", 0.6667, 0.6667, 0.1259], ["N", 0.8333, 1.0, 0.1259], ["N", 0.6667, 0.1667, 0.1259], ["N", 0.8333, 0.5, 0.1259], ["N", 0.0, 0.8333, 0.1259], ["N", 1.0, 0.3333, 0.1259], ["Ga", 0.1667, 0.6667, 0.1682], ["Ga", 0.3333, 1.0, 0.1682], ["Ga", 0.1667, 0.1667, 0.1682], ["Ga", 0.3333, 0.5, 0.1682], ["Ga", 0.5, 0.8333, 0.1682], ["Ga", 0.5, 0.3333, 0.1682], ["Ga", 0.6667, 0.6667, 0.1682], ["Ga", 0.8333, 1.0, 0.1682], ["Ga", 0.6667, 0.1667, 0.1682], ["Ga", 0.8333, 0.5, 0.1682], ["Ga", 0.0, 0.8333, 0.1682], ["Ga", 1.0, 0.3333, 0.1682], ["N", 0.0, 0.5, 0.182], ["N", 0.1667, 0.8333, 0.182], ["N", 0.0, 0.0, 0.182], ["N", 0.1667, 0.3333, 0.182], ["N", 0.3333, 0.6667, 0.182], ["N", 0.3333, 0.1667, 0.182], ["N", 0.5, 0.5, 0.182], ["N", 0.6667, 0.8333, 0.182], ["N", 0.5, 0.0, 0.182], ["N", 0.6667, 0.3333, 0.182], ["N", 0.8333, 0.6667, 0.182], ["N", 0.8333, 0.1667, 0.182], ["Ga", 0.0, 0.5, 0.2242], ["Ga", 0.1667, 0.8333, 0.2242], ["Ga", 0.0, 0.0, 0.2242], ["Ga", 0.1667, 0.3333, 0.2242], ["Ga", 0.3333, 0.6667, 0.2242], ["Ga", 0.3333, 0.1667, 0.2242], ["Ga", 0.5, 0.5, 0.2242], ["Ga", 0.6667, 0.8333, 0.2242], ["Ga", 0.5, 0.0, 0.2242], ["Ga", 0.6667, 0.3333, 0.2242], ["Ga", 0.8333, 0.6667, 0.2242], ["Ga", 0.8333, 0.1667, 0.2242], ["N", 0.1667, 0.6667, 0.238], ["N", 0.3333, 1.0, 0.238], ["N", 0.1667, 0.1667, 0.238], ["N", 0.3333, 0.5, 0.238], ["N", 0.5, 0.8333, 0.238], ["N", 0.5, 0.3333, 0.238], ["N", 0.6667, 0.6667, 0.238], ["N", 0.8333, 1.0, 0.238], ["N", 0.6667, 0.1667, 0.238], ["N", 0.8333, 0.5, 0.238], ["N", 0.0, 0.8333, 0.238], ["N", 1.0, 0.3333, 0.238], ["H", 0.3333, 1.0, 0.26], ["H", 0.1667, 0.1667, 0.26], ["H", 0.3333, 0.5, 0.26], ["H", 0.5, 0.8333, 0.26], ["H", 0.6667, 0.6667, 0.26], ["H", 0.6667, 0.1667, 0.26], ["H", 0.8333, 0.5, 0.26], ["H", 0.0, 0.8333, 0.26], ["H", 1.0, 0.3333, 0.26], ["B", 0.5092, 0.3323, 0.9575], ["B", 0.1846, 0.2969, 0.763], ["O", 0.265, 0.107, 0.8224], ["O", 0.3533, 0.3091, 0.6889], ["O", 0.9514, 0.6593, 0.9107], ["N", 0.3001, 0.3251, 0.7775], ["N", 0.4249, 0.316, 0.8847], ["N", 0.7627, 0.8524, 0.712], ["Y", 0.522, 0.6699, 0.9343], ["N", 0.6798, 0.0281, 0.759], ["Y", 0.6862, 0.2304, 0.748], ["Y", 0.1905, 0.681, 0.9315], ["N", 0.7175, 0.0503, 0.8986], ["O", 0.7006, 0.2406, 0.8004], ["O", 0.0535, 0.0551, 0.8557], ["O", 0.094, 0.2782, 0.6452], ["O", 0.976, 0.5065, 0.783], ["O", 0.3576, 0.6639, 0.9606], ["O", 0.6704, 0.3184, 0.6464], ["Y", 0.0567, 0.7109, 0.8672], ["O", 0.9294, 0.1698, 0.6845], ["B", 0.9614, 0.205, 0.656], ["O", 0.3703, 0.2164, 0.9604], ["O", 0.1345, 0.1013, 0.9131], ["O", 0.5165, 0.5795, 0.7102], ["O", 0.1988, 0.926, 0.643], ["Y", 0.3137, 0.8314, 0.6715], ["O", 0.8601, 0.8662, 0.9022], ["O", 0.3666, 0.5235, 0.9073], ["Y", 0.3564, 0.5687, 0.8006], ["B", 0.0625, 0.3703, 0.9428], ["O", 0.9829, 0.5161, 0.6449], ["O", 0.165, 0.4472, 0.7008], ["N", 0.8378, 0.6629, 0.7199], ["O", 0.6813, 0.6256, 0.9009], ["O", 0.9587, 0.2323, 0.8527], ["B", 0.211, 0.0545, 0.6523], ["N", 0.5581, 0.898, 0.8078], ["Y", 0.8375, 0.3508, 0.678], ["Y", 0.7627, 0.5327, 0.934], ["N", 0.5766, 0.3704, 0.8371], ["O", 0.6747, 0.1573, 0.6986], ["O", 0.0769, 0.6948, 0.6798], ["O", 0.1484, 0.8183, 0.9611], ["Y", 0.132, 0.2213, 0.7029], ["N", 0.7139, 0.8411, 0.7786], ["N", 0.883, 0.6769, 0.6497], ["B", 0.799, 0.7397, 0.8882], ["N", 0.3362, 0.1865, 0.6448], ["O", 0.4446, 0.0814, 0.8981], ["N", 0.4627, 0.4616, 0.6478], ["Y", 0.9077, 0.8788, 0.8255], ["N", 0.6284, 0.3095, 0.957], ["Y", 0.6774, 0.9675, 0.6786], ["Y", 0.4707, 0.2028, 0.7987], ["O", 0.0619, 0.3279, 0.9138], ["Y", 0.1452, 0.2257, 0.8216], ["B", 0.4042, 0.8619, 0.8129], ["B", 0.9822, 0.6344, 0.6575], ["O", 0.5589, 0.7834, 0.8906], ["O", 0.9497, 0.0787, 0.8003], ["B", 0.6381, 0.9165, 0.8926], ["O", 0.671, 0.8104, 0.6478], ["O", 0.9822, 0.517, 0.8346], ["O", 0.6425, 0.3947, 0.7693], ["B", 0.7958, 0.5123, 0.7168], ["Y", 0.4999, 0.4122, 0.7409], ["N", 0.0163, 0.4618, 0.9538], ["Y", 0.0355, 0.8712, 0.9299], ["Y", 0.5121, 0.1951, 0.6805], ["N", 0.5196, 0.4713, 0.956], ["O", 0.4007, 0.891, 0.9272], ["Y", 0.1025, 0.4953, 0.7428], ["O", 0.1344, 0.3164, 0.9602], ["N", 0.6625, 0.0016, 0.972], ["Y", 0.2864, 0.3171, 0.9265], ["B", 0.3488, 0.9481, 0.9072], ["O", 0.4654, 0.7976, 0.6958], ["Y", 0.5289, 0.7494, 0.7382], ["B", 0.2447, 0.9668, 0.8198], ["Y", 0.2556, 0.0835, 0.8753], ["O", 0.1142, 0.8616, 0.8281], ["O", 0.5038, 0.9988, 0.6487], ["B", 0.3587, 0.0593, 0.7266], ["O", 0.5463, 0.6869, 0.8304], ["N", 0.2049, 0.8832, 0.8981], ["B", 0.0301, 0.4908, 0.8083], ["O", 0.7792, 0.6769, 0.7973], ["O", 0.5555, 0.5978, 0.7718], ["Y", 0.9463, 0.0995, 0.8908], ["N", 0.3715, 0.9722, 0.8119], ["O", 0.7349, 0.916, 0.8413], ["N", 0.4486, 0.1628, 0.7437], ["N", 0.2959, 0.9814, 0.7033], ["Y", 0.6742, 0.6065, 0.6741], ["O", 0.8377, 0.1715, 0.6418], ["O", 0.8416, 0.7172, 0.9603], ["Y", 0.5979, 0.0967, 0.9317], ["B", 0.5063, 0.3291, 0.8619], ["Y", 0.0462, 0.873, 0.6969], ["B", 0.6823, 0.7005, 0.7836], ["Y", 0.3563, 0.5584, 0.6787], ["O", 0.0587, 0.0257, 0.7272], ["B", 0.7903, 0.7536, 0.72], ["O", 0.8471, 0.724, 0.8617], ["O", 0.295, 0.4311, 0.8438], ["Y", 0.4917, 0.5488, 0.8685], ["Y", 0.7752, 0.4772, 0.8073], ["Y", 0.8935, 0.0275, 0.7535], ["Y", 0.7884, 0.1268, 0.8213], ["B", 0.6101, 0.8274, 0.8275], ["O", 0.3165, 0.6273, 0.7562], ["O", 0.1161, 0.4348, 0.8092], ["N", 0.6693, 0.4191, 0.7019], ["O", 0.8868, 0.4589, 0.723], ["B", 0.6449, 0.9256, 0.781], ["O", 0.314, 0.7269, 0.8195], ["O", 0.1009, 0.0472, 0.6666], ["N", 0.0678, 0.2733, 0.749], ["B", 0.3798, 0.3228, 0.659], ["O", 0.3102, 0.6647, 0.6445], ["O", 0.1641, 0.6191, 0.887], ["Y", 0.1208, 0.444, 0.864]]}, "definitions": "The barrier for holes is the channel's valence edge less the insulator's, and that for electrons is the insulator's conduction edge less the channel's. By our own rule, the glass's valence edge passes over one filled level for every 20 anions, which in oxides usually puts it 0.2 to 0.7 eV under the highest, and with nitrogen can put it further. Its conduction edge passes over up to as many empty levels that are spread over fewer than ten atoms.", "run_times": ["r²SCAN and HSE06 on the channel's crystal (4 atoms): 11 s on 16 vCPUs (Intel Xeon).", "melt, quench and vibrations of the glass with PET-MAD, 6 runs (115 atoms): 1,959 to 2,576 s each on 4 vCPUs (AMD EPYC).", "r²SCAN relaxation of the glass in the DFT code, 6 runs (115 atoms): 217 to 849 s each on 16 vCPUs (Intel Xeon).", "levels of the glass in the DFT code, once with HSE06 and twice with dielectric-dependent PBE0, 6 runs (115 atoms): 375 to 1,295 s each on 16 vCPUs (Intel Xeon).", "melt and quench of the insulator on the channel with PET-MAD, 10 runs (291 atoms): 919 to 2,145 s each on 16 vCPUs (AMD EPYC).", "r²SCAN relaxation of the stack in the DFT code, 10 runs (381 atoms): 495 to 1,134 s each on 16 vCPUs (Intel Xeon)."]}